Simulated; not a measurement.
{"material": "amorphous Sr₀.₈Ge₀.₂O₁.₂ on 4H-SiC", "family": "amorphous insulators on GaN and silicon carbide", "design": {"channel": "4H-SiC", "host": "Sr", "guest": "Ge", "share": 0.2, "nitrogen": 0}, "what": "one periodic stack of amorphous Sr₀.₈Ge₀.₂O₁.₂ and 4H-SiC(0001), with two interfaces", "formula": "Sr36C120Ge9H24O66Si120", "method": "Quenched from the melt with the learned potential PET-MAD, and partly relaxed in r²SCAN with the channel's inner planes held. The barriers use this stack's line-up, HSE06 edges for the channel, and dielectric-dependent PBE0 edges for the vibrating glass. The channel is two mirrored halves, whose backs are capped with hydrogen and face each other across a gap.", "check_against_measurements": {"summary": "Barriers for holes were compared with 18 photoemission values from three groups, mostly of simple oxides on GaN. A change of insulator within one group's values was 0.63 eV off, against 1.03 eV for predicting no change, but among the metal oxides alone it was hardly better than predicting no change. Barriers for electrons failed the same check (1.6 eV off, no better than no change), and oxynitrides, the interface's own dipole and the other properties are unchecked.", "properties": {"barrier for holes": {"bar": "missed, with an error in a change of 0.63 eV, where 0.5 was allowed and predicting no change gives 1.03", "least_change_taken_as_resolved": "0.65 eV"}}, "failed": {"barrier for electrons": "an error in a change of 1.63 eV, against a bar of 0.50 and 1.60 for predicting no change"}}, "known_limit": "Against 12 measured cases on GaN and SiC, ten of this method's conduction edges were within about 0.8 eV, as often high as low. MgO's was about 3 eV too low, and that of an oxide of Al and Ti 1.5 eV too high. So a change in the barrier for electrons between insulators was no better than predicting none.", "caveats": ["By our own rule, a cell is partly crystallised if its cations' strongest Bragg peak is over half a perfect crystal's. Glassy ones have 0.15 to 0.4 of it, and some lie between.", "The hybrid's gaps of these glasses can miss those of real films by about 2 eV either way. Silica's is 9.9 eV against a measured 8.9 (Afanas'ev and Stesmans, 2000), and MgO's barriers on GaN are 2.3 eV for holes and 0.1 for electrons, against a measured 1.2 and 2.8 (Supardan and colleagues, 2019)."], "quench_ps": 13.8, "partly_crystallised": false, "strongest_bragg_peak_of_the_cations": 0.22, "barriers_ev": {"electrons": 0.678, "holes": 0.932}, "r2scan_gap_at_one_k_point_ev": 0.013, "largest_force_left_ev_angstrom": 0.356, "structure_from_learned_potential": {"lattice_angstrom": [[9.228, 5.328, 0.0], [-9.228, 5.328, 0.0], [0.0, 0.0, 49.937]], "sites_fractional": [["Si", 0.9991, 0.5006, 0.5524], ["Si", 0.1634, 0.8321, 0.548], ["Si", 0.9992, 0.0003, 0.5489], ["Si", 0.1722, 0.3329, 0.5519], ["Si", 0.3342, 0.6672, 0.5519], ["Si", 0.332, 0.1663, 0.5431], ["Si", 0.5013, 0.503, 0.5498], ["Si", 0.6713, 0.8382, 0.5492], ["Si", 0.5022, 0.0037, 0.5487], ["Si", 0.6633, 0.3325, 0.5493], ["Si", 0.8305, 0.667, 0.5472], ["Si", 0.8313, 0.1675, 0.5504], ["C", 0.166, 0.6661, 0.5377], ["C", 0.3326, 0.9979, 0.5361], ["C", 0.1644, 0.1658, 0.536], ["C", 0.3334, 0.5011, 0.5374], ["C", 0.4997, 0.835, 0.5372], ["C", 0.499, 0.3347, 0.5356], ["C", 0.6658, 0.6677, 0.5357], ["C", 0.8371, 0.0054, 0.5363], ["C", 0.6671, 0.1682, 0.5362], ["C", 0.8325, 0.4992, 0.537], ["C", 0.9991, 0.8344, 0.5355], ["C", 0.002, 0.3342, 0.5389], ["Si", 0.1663, 0.6657, 0.4993], ["Si", 0.3333, 0.999, 0.4977], ["Si", 0.1656, 0.167, 0.498], ["Si", 0.3331, 0.5007, 0.4994], ["Si", 0.4997, 0.8331, 0.4991], ["Si", 0.5002, 0.3342, 0.4978], ["Si", 0.6659, 0.6667, 0.4984], ["Si", 0.834, 0.0013, 0.4986], ["Si", 0.6674, 0.1668, 0.4985], ["Si", 0.8336, 0.4995, 0.4989], ["Si", 0.9994, 0.8333, 0.498], ["Si", 0.0006, 0.3339, 0.4998], ["C", 0.1667, 0.5, 0.4859], ["C", 0.3333, 0.8333, 0.4859], ["C", 0.1667, 1.0, 0.4859], ["C", 0.3333, 0.3333, 0.4859], ["C", 0.5, 0.6667, 0.4859], ["C", 0.5, 0.1667, 0.4859], ["C", 0.6667, 0.5, 0.4859], ["C", 0.8333, 0.8333, 0.4859], ["C", 0.6667, 1.0, 0.4859], ["C", 0.8333, 0.3333, 0.4859], ["C", 0.0, 0.6667, 0.4859], ["C", 0.0, 0.1667, 0.4859], ["Si", 0.1667, 0.5, 0.4479], ["Si", 0.3333, 0.8333, 0.4479], ["Si", 0.1667, 1.0, 0.4479], ["Si", 0.3333, 0.3333, 0.4479], ["Si", 0.5, 0.6667, 0.4479], ["Si", 0.5, 0.1667, 0.4479], ["Si", 0.6667, 0.5, 0.4479], ["Si", 0.8333, 0.8333, 0.4479], ["Si", 0.6667, 1.0, 0.4479], ["Si", 0.8333, 0.3333, 0.4479], ["Si", 0.0, 0.6667, 0.4479], ["Si", 0.0, 0.1667, 0.4479], ["C", 0.1667, 0.6667, 0.4353], ["C", 0.3333, 0.0, 0.4353], ["C", 0.1667, 0.1667, 0.4353], ["C", 0.3333, 0.5, 0.4353], ["C", 0.5, 0.8333, 0.4353], ["C", 0.5, 0.3333, 0.4353], ["C", 0.6667, 0.6667, 0.4353], ["C", 0.8333, 0.0, 0.4353], ["C", 0.6667, 0.1667, 0.4353], ["C", 0.8333, 0.5, 0.4353], ["C", 0.0, 0.8333, 0.4353], ["C", 0.0, 0.3333, 0.4353], ["Si", 0.1667, 0.6667, 0.3975], ["Si", 0.3333, 0.0, 0.3975], ["Si", 0.1667, 0.1667, 0.3975], ["Si", 0.3333, 0.5, 0.3975], ["Si", 0.5, 0.8333, 0.3975], ["Si", 0.5, 0.3333, 0.3975], ["Si", 0.6667, 0.6667, 0.3975], ["Si", 0.8333, 0.0, 0.3975], ["Si", 0.6667, 0.1667, 0.3975], ["Si", 0.8333, 0.5, 0.3975], ["Si", 0.0, 0.8333, 0.3975], ["Si", 0.0, 0.3333, 0.3975], ["C", 1.0, 0.5, 0.385], ["C", 0.1667, 0.8333, 0.385], ["C", 0.0, 0.0, 0.385], ["C", 0.1667, 0.3333, 0.385], ["C", 0.3333, 0.6667, 0.385], ["C", 0.3333, 0.1667, 0.385], ["C", 0.5, 0.5, 0.385], ["C", 0.6667, 0.8333, 0.385], ["C", 0.5, 1.0, 0.385], ["C", 0.6667, 0.3333, 0.385], ["C", 0.8333, 0.6667, 0.385], ["C", 0.8333, 0.1667, 0.385], ["Si", 1.0, 0.5, 0.3471], ["Si", 0.1667, 0.8333, 0.3471], ["Si", 0.0, 0.0, 0.3471], ["Si", 0.1667, 0.3333, 0.3471], ["Si", 0.3333, 0.6667, 0.3471], ["Si", 0.3333, 0.1667, 0.3471], ["Si", 0.5, 0.5, 0.3471], ["Si", 0.6667, 0.8333, 0.3471], ["Si", 0.5, 1.0, 0.3471], ["Si", 0.6667, 0.3333, 0.3471], ["Si", 0.8333, 0.6667, 0.3471], ["Si", 0.8333, 0.1667, 0.3471], ["C", 0.1667, 0.6667, 0.3345], ["C", 0.3333, 0.0, 0.3345], ["C", 0.1667, 0.1667, 0.3345], ["C", 0.3333, 0.5, 0.3345], ["C", 0.5, 0.8333, 0.3345], ["C", 0.5, 0.3333, 0.3345], ["C", 0.6667, 0.6667, 0.3345], ["C", 0.8333, 0.0, 0.3345], ["C", 0.6667, 0.1667, 0.3345], ["C", 0.8333, 0.5, 0.3345], ["C", 0.0, 0.8333, 0.3345], ["C", 0.0, 0.3333, 0.3345], ["H", 0.1667, 0.6667, 0.313], ["H", 0.3333, 0.0, 0.313], ["H", 0.1667, 0.1667, 0.313], ["H", 0.3333, 0.5, 0.313], ["H", 0.5, 0.8333, 0.313], ["H", 0.5, 0.3333, 0.313], ["H", 0.6667, 0.6667, 0.313], ["H", 0.8333, 0.0, 0.313], ["H", 0.6667, 0.1667, 0.313], ["H", 0.8333, 0.5, 0.313], ["H", 0.0, 0.8333, 0.313], ["H", 0.0, 0.3333, 0.313], ["Si", 0.9983, 0.5007, 0.9967], ["Si", 0.1679, 0.8362, 0.9987], ["Si", 0.002, 0.9997, 0.0078], ["Si", 0.1623, 0.3334, 0.9974], ["Si", 0.3357, 0.6678, 0.0015], ["Si", 0.3395, 0.1715, 0.9971], ["Si", 0.4961, 0.5064, 0.9995], ["Si", 0.6687, 0.8324, 0.0018], ["Si", 0.4991, 0.9966, 0.0], ["Si", 0.6656, 0.3337, 0.9987], ["Si", 0.8257, 0.663, 0.9985], ["Si", 0.8332, 0.1683, 0.9985], ["C", 0.1667, 0.6683, 0.0116], ["C", 0.3345, 0.0027, 0.012], ["C", 0.169, 0.1684, 0.0117], ["C", 0.3271, 0.4978, 0.013], ["C", 0.503, 0.8347, 0.0146], ["C", 0.4997, 0.3377, 0.012], ["C", 0.6654, 0.6669, 0.0138], ["C", 0.8351, 0.0012, 0.0131], ["C", 0.6651, 0.165, 0.0122], ["C", 0.8336, 0.5006, 0.0119], ["C", 0.9983, 0.8306, 0.0128], ["C", 0.9984, 0.3345, 0.0118], ["Si", 0.1668, 0.6665, 0.0497], ["Si", 0.3343, 0.001, 0.0496], ["Si", 0.1686, 0.1685, 0.0504], ["Si", 0.3318, 0.4997, 0.0502], ["Si", 0.4998, 0.833, 0.0512], ["Si", 0.5004, 0.3341, 0.0495], ["Si", 0.666, 0.6656, 0.0505], ["Si", 0.8329, 0.0005, 0.0512], ["Si", 0.6664, 0.167, 0.0497], ["Si", 0.8331, 0.4995, 0.0494], ["Si", 0.9996, 0.8315, 0.0508], ["Si", 0.9997, 0.3346, 0.0493], ["C", 0.1667, 0.5, 0.0629], ["C", 0.3333, 0.8333, 0.0629], ["C", 0.1667, 1.0, 0.0629], ["C", 0.3333, 0.3333, 0.0629], ["C", 0.5, 0.6667, 0.0629], ["C", 0.5, 0.1667, 0.0629], ["C", 0.6667, 0.5, 0.0629], ["C", 0.8333, 0.8333, 0.0629], ["C", 0.6667, 1.0, 0.0629], ["C", 0.8333, 0.3333, 0.0629], ["C", 0.0, 0.6667, 0.0629], ["C", 0.0, 0.1667, 0.0629], ["Si", 0.1667, 0.5, 0.1008], ["Si", 0.3333, 0.8333, 0.1008], ["Si", 0.1667, 1.0, 0.1008], ["Si", 0.3333, 0.3333, 0.1008], ["Si", 0.5, 0.6667, 0.1008], ["Si", 0.5, 0.1667, 0.1008], ["Si", 0.6667, 0.5, 0.1008], ["Si", 0.8333, 0.8333, 0.1008], ["Si", 0.6667, 1.0, 0.1008], ["Si", 0.8333, 0.3333, 0.1008], ["Si", 0.0, 0.6667, 0.1008], ["Si", 0.0, 0.1667, 0.1008], ["C", 0.1667, 0.6667, 0.1135], ["C", 0.3333, 0.0, 0.1135], ["C", 0.1667, 0.1667, 0.1135], ["C", 0.3333, 0.5, 0.1135], ["C", 0.5, 0.8333, 0.1135], ["C", 0.5, 0.3333, 0.1135], ["C", 0.6667, 0.6667, 0.1135], ["C", 0.8333, 0.0, 0.1135], ["C", 0.6667, 0.1667, 0.1135], ["C", 0.8333, 0.5, 0.1135], ["C", 0.0, 0.8333, 0.1135], ["C", 0.0, 0.3333, 0.1135], ["Si", 0.1667, 0.6667, 0.1513], ["Si", 0.3333, 0.0, 0.1513], ["Si", 0.1667, 0.1667, 0.1513], ["Si", 0.3333, 0.5, 0.1513], ["Si", 0.5, 0.8333, 0.1513], ["Si", 0.5, 0.3333, 0.1513], ["Si", 0.6667, 0.6667, 0.1513], ["Si", 0.8333, 0.0, 0.1513], ["Si", 0.6667, 0.1667, 0.1513], ["Si", 0.8333, 0.5, 0.1513], ["Si", 0.0, 0.8333, 0.1513], ["Si", 0.0, 0.3333, 0.1513], ["C", 1.0, 0.5, 0.1638], ["C", 0.1667, 0.8333, 0.1638], ["C", 0.0, 0.0, 0.1638], ["C", 0.1667, 0.3333, 0.1638], ["C", 0.3333, 0.6667, 0.1638], ["C", 0.3333, 0.1667, 0.1638], ["C", 0.5, 0.5, 0.1638], ["C", 0.6667, 0.8333, 0.1638], ["C", 0.5, 1.0, 0.1638], ["C", 0.6667, 0.3333, 0.1638], ["C", 0.8333, 0.6667, 0.1638], ["C", 0.8333, 0.1667, 0.1638], ["Si", 1.0, 0.5, 0.2017], ["Si", 0.1667, 0.8333, 0.2017], ["Si", 0.0, 0.0, 0.2017], ["Si", 0.1667, 0.3333, 0.2017], ["Si", 0.3333, 0.6667, 0.2017], ["Si", 0.3333, 0.1667, 0.2017], ["Si", 0.5, 0.5, 0.2017], ["Si", 0.6667, 0.8333, 0.2017], ["Si", 0.5, 1.0, 0.2017], ["Si", 0.6667, 0.3333, 0.2017], ["Si", 0.8333, 0.6667, 0.2017], ["Si", 0.8333, 0.1667, 0.2017], ["C", 0.1667, 0.6667, 0.2143], ["C", 0.3333, 0.0, 0.2143], ["C", 0.1667, 0.1667, 0.2143], ["C", 0.3333, 0.5, 0.2143], ["C", 0.5, 0.8333, 0.2143], ["C", 0.5, 0.3333, 0.2143], ["C", 0.6667, 0.6667, 0.2143], ["C", 0.8333, 0.0, 0.2143], ["C", 0.6667, 0.1667, 0.2143], ["C", 0.8333, 0.5, 0.2143], ["C", 0.0, 0.8333, 0.2143], ["C", 0.0, 0.3333, 0.2143], ["H", 0.1667, 0.6667, 0.2357], ["H", 0.3333, 0.0, 0.2357], ["H", 0.1667, 0.1667, 0.2357], ["H", 0.3333, 0.5, 0.2357], ["H", 0.5, 0.8333, 0.2357], ["H", 0.5, 0.3333, 0.2357], ["H", 0.6667, 0.6667, 0.2357], ["H", 0.8333, 0.0, 0.2357], ["H", 0.6667, 0.1667, 0.2357], ["H", 0.8333, 0.5, 0.2357], ["H", 0.0, 0.8333, 0.2357], ["H", 0.0, 0.3333, 0.2357], ["O", 0.6839, 0.2326, 0.629], ["Sr", 0.8831, 0.86, 0.8704], ["O", 0.4974, 0.0254, 0.5819], ["Sr", 0.1191, 0.4236, 0.6174], ["O", 0.7725, 0.0416, 0.7128], ["Sr", 0.8009, 0.4925, 0.6132], ["O", 0.4658, 0.7465, 0.9264], ["O", 0.2478, 0.7913, 0.6619], ["O", 0.659, 0.8397, 0.9695], ["O", 0.5573, 0.0477, 0.909], ["O", 0.5925, 0.9462, 0.6242], ["O", 0.6084, 0.5232, 0.644], ["Sr", 0.7239, 0.4656, 0.7439], ["O", 0.7211, 0.4652, 0.7945], ["O", 0.1551, 0.8435, 0.5814], ["O", 0.7335, 0.9363, 0.7803], ["Sr", 0.2338, 0.1403, 0.8814], ["Sr", 0.5557, 0.6923, 0.6117], ["O", 0.0736, 0.1528, 0.7159], ["O", 0.9758, 0.7783, 0.6281], ["O", 0.4844, 0.9576, 0.9677], ["Sr", 0.4327, 0.2906, 0.7865], ["O", 0.4428, 0.2195, 0.7405], ["O", 0.4654, 0.1009, 0.8102], ["O", 0.43, 0.6296, 0.8067], ["Sr", 0.3587, 0.3926, 0.7244], ["O", 0.7389, 0.9261, 0.9001], ["O", 0.1781, 0.9691, 0.6904], ["Ge", 0.9079, 0.9954, 0.7068], ["O", 0.6623, 0.3269, 0.967], ["O", 0.7132, 0.0561, 0.8384], ["O", 0.0511, 0.1168, 0.8559], ["O", 0.8128, 0.1652, 0.5836], ["Sr", 0.9446, 0.0515, 0.8114], ["Ge", 0.4673, 0.518, 0.6646], ["Sr", 0.4114, 0.2672, 0.6034], ["O", 0.346, 0.1782, 0.9653], ["O", 0.4352, 0.81, 0.8741], ["Sr", 0.9268, 0.7377, 0.6775], ["O", 0.9923, 0.2764, 0.6579], ["Ge", 0.6551, 0.1027, 0.6041], ["Sr", 0.9775, 0.706, 0.932], ["O", 0.8424, 0.6819, 0.5804], ["O", 0.4861, 0.5353, 0.9686], ["O", 0.9924, 0.2886, 0.911], ["Sr", 0.5914, 0.3049, 0.6707], ["Sr", 0.9231, 0.5914, 0.8275], ["O", 0.26, 0.9331, 0.8654], ["Sr", 0.5576, 0.425, 0.9378], ["Sr", 0.7762, 0.2698, 0.9312], ["Sr", 0.1816, 0.0167, 0.7392], ["O", 0.3508, 0.5516, 0.6448], ["O", 0.8159, 0.669, 0.9672], ["Sr", 0.7435, 0.2532, 0.8007], ["Sr", 0.5678, 0.0774, 0.7332], ["O", 0.7966, 0.2834, 0.7495], ["O", 0.7556, 0.3485, 0.859], ["Ge", 0.9942, 0.8329, 0.5957], ["O", 0.3294, 0.0799, 0.6406], ["O", 0.1751, 0.7079, 0.8035], ["O", 0.1588, 0.8383, 0.9672], ["O", 0.5103, 0.4978, 0.5819], ["Sr", 0.534, 0.1052, 0.8581], ["O", 0.8309, 0.1521, 0.9672], ["O", 0.8931, 0.8443, 0.7239], ["O", 0.6446, 0.3238, 0.5813], ["O", 0.4886, 0.0471, 0.6847], ["O", 0.928, 0.8192, 0.8236], ["Sr", 0.138, 0.1546, 0.6638], ["O", 0.5443, 0.5414, 0.7564], ["Sr", 0.3285, 0.6939, 0.6977], ["Sr", 0.1715, 0.4985, 0.9318], ["O", 0.5033, 0.315, 0.8873], ["Sr", 0.2084, 0.5211, 0.8279], ["Ge", 0.562, 0.8894, 0.9014], ["O", 0.773, 0.487, 0.9105], ["Sr", 0.9806, 0.2259, 0.7591], ["O", 0.9951, 0.5035, 0.5849], ["Ge", 0.246, 0.7718, 0.8785], ["Sr", 0.9129, 0.2334, 0.8646], ["Sr", 0.9548, 0.0792, 0.9344], ["Ge", 0.3137, 0.975, 0.6698], ["O", 0.8923, 0.9524, 0.6725], ["O", 0.4239, 0.8194, 0.7394], ["O", 0.0105, 0.9929, 0.5824], ["Sr", 0.3216, 0.9929, 0.9339], ["O", 0.7294, 0.5993, 0.8611], ["Sr", 0.9555, 0.3598, 0.7022], ["O", 0.6911, 0.8533, 0.5804], ["O", 0.5164, 0.6276, 0.6934], ["O", 0.1872, 0.3154, 0.5837], ["Sr", 0.7437, 0.0667, 0.6619], ["Ge", 0.4742, 0.7771, 0.9608], ["Sr", 0.6393, 0.7858, 0.7402], ["O", 0.1754, 0.4781, 0.7277], ["O", 0.8144, 0.4795, 0.6934], ["Sr", 0.3214, 0.8391, 0.6152], ["O", 0.1598, 0.3256, 0.9658], ["O", 0.1224, 0.6115, 0.8631], ["Sr", 0.2702, 0.6284, 0.7677], ["O", 0.3347, 0.6688, 0.5844], ["O", 0.0001, 0.3217, 0.8061], ["O", 0.1649, 0.1153, 0.7815], ["O", 0.0758, 0.9643, 0.9134], ["Ge", 0.6885, 0.4418, 0.8783], ["Sr", 0.529, 0.8907, 0.8082], ["Sr", 0.6688, 0.6602, 0.8027], ["O", 0.3812, 0.3396, 0.6772], ["O", 0.0046, 0.5069, 0.9647], ["O", 0.2085, 0.7465, 0.9128], ["Sr", 0.1948, 0.9339, 0.814]]}, "structure_after_r2scan": {"lattice_angstrom": [[9.228, 5.328, 0.0], [-9.228, 5.328, 0.0], [0.0, 0.0, 49.937]], "sites_fractional": [["Si", 0.9994, 0.4993, 0.5518], ["Si", 0.1631, 0.8313, 0.5475], ["Si", 0.9984, 0.9981, 0.5487], ["Si", 0.1729, 0.3329, 0.5508], ["Si", 0.3344, 0.6684, 0.5514], ["Si", 0.3326, 0.1664, 0.5403], ["Si", 0.5013, 0.505, 0.549], ["Si", 0.6704, 0.8359, 0.5494], ["Si", 0.5047, 0.0036, 0.5489], ["Si", 0.6624, 0.3312, 0.5496], ["Si", 0.8306, 0.6659, 0.5471], ["Si", 0.8318, 0.1659, 0.55], ["C", 0.166, 0.666, 0.5373], ["C", 0.334, 0.9985, 0.5363], ["C", 0.1644, 0.1641, 0.5357], ["C", 0.3333, 0.5018, 0.5369], ["C", 0.5005, 0.835, 0.537], ["C", 0.4987, 0.3345, 0.5356], ["C", 0.6668, 0.6677, 0.5354], ["C", 0.8363, 0.0035, 0.5364], ["C", 0.668, 0.1683, 0.5362], ["C", 0.8318, 0.498, 0.537], ["C", 0.9988, 0.8334, 0.5352], ["C", 0.0021, 0.3328, 0.5385], ["Si", 0.1661, 0.6654, 0.4992], ["Si", 0.3337, 0.9987, 0.4975], ["Si", 0.1652, 0.1665, 0.4975], ["Si", 0.333, 0.5012, 0.4992], ["Si", 0.5003, 0.8333, 0.4991], ["Si", 0.5004, 0.3345, 0.4975], ["Si", 0.6662, 0.6671, 0.4983], ["Si", 0.8338, 0.0006, 0.4987], ["Si", 0.6679, 0.1669, 0.4986], ["Si", 0.8334, 0.499, 0.499], ["Si", 0.9989, 0.8327, 0.4979], ["Si", 0.0006, 0.3337, 0.4997], ["C", 0.1667, 0.5, 0.4859], ["C", 0.3333, 0.8333, 0.4859], ["C", 0.1667, 1.0, 0.4859], ["C", 0.3333, 0.3333, 0.4859], ["C", 0.5, 0.6667, 0.4859], ["C", 0.5, 0.1667, 0.4859], ["C", 0.6667, 0.5, 0.4859], ["C", 0.8333, 0.8333, 0.4859], ["C", 0.6667, 1.0, 0.4859], ["C", 0.8333, 0.3333, 0.4859], ["C", 0.0, 0.6667, 0.4859], ["C", 0.0, 0.1667, 0.4859], ["Si", 0.1667, 0.5, 0.4479], ["Si", 0.3333, 0.8333, 0.4479], ["Si", 0.1667, 1.0, 0.4479], ["Si", 0.3333, 0.3333, 0.4479], ["Si", 0.5, 0.6667, 0.4479], ["Si", 0.5, 0.1667, 0.4479], ["Si", 0.6667, 0.5, 0.4479], ["Si", 0.8333, 0.8333, 0.4479], ["Si", 0.6667, 1.0, 0.4479], ["Si", 0.8333, 0.3333, 0.4479], ["Si", 0.0, 0.6667, 0.4479], ["Si", 0.0, 0.1667, 0.4479], ["C", 0.1667, 0.6667, 0.4353], ["C", 0.3333, 0.0, 0.4353], ["C", 0.1667, 0.1667, 0.4353], ["C", 0.3333, 0.5, 0.4353], ["C", 0.5, 0.8333, 0.4353], ["C", 0.5, 0.3333, 0.4353], ["C", 0.6667, 0.6667, 0.4353], ["C", 0.8333, 0.0, 0.4353], ["C", 0.6667, 0.1667, 0.4353], ["C", 0.8333, 0.5, 0.4353], ["C", 0.0, 0.8333, 0.4353], ["C", 0.0, 0.3333, 0.4353], ["Si", 0.1667, 0.6667, 0.3975], ["Si", 0.3333, 0.0, 0.3975], ["Si", 0.1667, 0.1667, 0.3975], ["Si", 0.3333, 0.5, 0.3975], ["Si", 0.5, 0.8333, 0.3975], ["Si", 0.5, 0.3333, 0.3975], ["Si", 0.6667, 0.6667, 0.3975], ["Si", 0.8333, 0.0, 0.3975], ["Si", 0.6667, 0.1667, 0.3975], ["Si", 0.8333, 0.5, 0.3975], ["Si", 0.0, 0.8333, 0.3975], ["Si", 0.0, 0.3333, 0.3975], ["C", 1.0, 0.5, 0.385], ["C", 0.1667, 0.8333, 0.385], ["C", 0.0, 0.0, 0.385], ["C", 0.1667, 0.3333, 0.385], ["C", 0.3333, 0.6667, 0.385], ["C", 0.3333, 0.1667, 0.385], ["C", 0.5, 0.5, 0.385], ["C", 0.6667, 0.8333, 0.385], ["C", 0.5, 1.0, 0.385], ["C", 0.6667, 0.3333, 0.385], ["C", 0.8333, 0.6667, 0.385], ["C", 0.8333, 0.1667, 0.385], ["Si", 1.0, 0.5, 0.3471], ["Si", 0.1667, 0.8333, 0.3471], ["Si", 0.0, 0.0, 0.3471], ["Si", 0.1667, 0.3333, 0.3471], ["Si", 0.3333, 0.6667, 0.3471], ["Si", 0.3333, 0.1667, 0.3471], ["Si", 0.5, 0.5, 0.3471], ["Si", 0.6667, 0.8333, 0.3471], ["Si", 0.5, 1.0, 0.3471], ["Si", 0.6667, 0.3333, 0.3471], ["Si", 0.8333, 0.6667, 0.3471], ["Si", 0.8333, 0.1667, 0.3471], ["C", 0.1667, 0.6667, 0.3345], ["C", 0.3333, 0.0, 0.3345], ["C", 0.1667, 0.1667, 0.3345], ["C", 0.3333, 0.5, 0.3345], ["C", 0.5, 0.8333, 0.3345], ["C", 0.5, 0.3333, 0.3345], ["C", 0.6667, 0.6667, 0.3345], ["C", 0.8333, 0.0, 0.3345], ["C", 0.6667, 0.1667, 0.3345], ["C", 0.8333, 0.5, 0.3345], ["C", 0.0, 0.8333, 0.3345], ["C", 0.0, 0.3333, 0.3345], ["H", 0.1667, 0.6667, 0.313], ["H", 0.3333, 0.0, 0.313], ["H", 0.1667, 0.1667, 0.313], ["H", 0.3333, 0.5, 0.313], ["H", 0.5, 0.8333, 0.313], ["H", 0.5, 0.3333, 0.313], ["H", 0.6667, 0.6667, 0.313], ["H", 0.8333, 0.0, 0.313], ["H", 0.6667, 0.1667, 0.313], ["H", 0.8333, 0.5, 0.313], ["H", 0.0, 0.8333, 0.313], ["H", 0.0, 0.3333, 0.313], ["Si", 0.9999, 0.501, 0.9967], ["Si", 0.1696, 0.8362, 0.9985], ["Si", 0.0012, 0.9987, 0.008], ["Si", 0.1658, 0.3368, 0.9985], ["Si", 0.3373, 0.669, 0.0017], ["Si", 0.3359, 0.1697, 0.9971], ["Si", 0.4964, 0.5048, 0.9992], ["Si", 0.6699, 0.8323, 0.0018], ["Si", 0.5007, 0.9971, 0.9999], ["Si", 0.665, 0.3316, 0.9981], ["Si", 0.8263, 0.6622, 0.9981], ["Si", 0.8355, 0.1672, 0.9987], ["C", 0.1668, 0.6674, 0.0114], ["C", 0.335, 0.0021, 0.0118], ["C", 0.1678, 0.1684, 0.0119], ["C", 0.3294, 0.4992, 0.0132], ["C", 0.5034, 0.8347, 0.0144], ["C", 0.4988, 0.3356, 0.0114], ["C", 0.6656, 0.6655, 0.0134], ["C", 0.8346, 0.0003, 0.0133], ["C", 0.6665, 0.1649, 0.0117], ["C", 0.8326, 0.4986, 0.0114], ["C", 0.9984, 0.8294, 0.0121], ["C", 0.9985, 0.3348, 0.012], ["Si", 0.167, 0.6665, 0.0497], ["Si", 0.3346, 0.0011, 0.0496], ["Si", 0.168, 0.1681, 0.0506], ["Si", 0.3326, 0.5003, 0.0505], ["Si", 0.5001, 0.8332, 0.0512], ["Si", 0.5004, 0.3339, 0.0493], ["Si", 0.6663, 0.6656, 0.0504], ["Si", 0.8329, 0.0002, 0.0513], ["Si", 0.6668, 0.167, 0.0496], ["Si", 0.8331, 0.4994, 0.0493], ["Si", 0.9995, 0.8316, 0.0507], ["Si", 0.9999, 0.3348, 0.0496], ["C", 0.1667, 0.5, 0.0629], ["C", 0.3333, 0.8333, 0.0629], ["C", 0.1667, 1.0, 0.0629], ["C", 0.3333, 0.3333, 0.0629], ["C", 0.5, 0.6667, 0.0629], ["C", 0.5, 0.1667, 0.0629], ["C", 0.6667, 0.5, 0.0629], ["C", 0.8333, 0.8333, 0.0629], ["C", 0.6667, 1.0, 0.0629], ["C", 0.8333, 0.3333, 0.0629], ["C", 0.0, 0.6667, 0.0629], ["C", 0.0, 0.1667, 0.0629], ["Si", 0.1667, 0.5, 0.1008], ["Si", 0.3333, 0.8333, 0.1008], ["Si", 0.1667, 1.0, 0.1008], ["Si", 0.3333, 0.3333, 0.1008], ["Si", 0.5, 0.6667, 0.1008], ["Si", 0.5, 0.1667, 0.1008], ["Si", 0.6667, 0.5, 0.1008], ["Si", 0.8333, 0.8333, 0.1008], ["Si", 0.6667, 1.0, 0.1008], ["Si", 0.8333, 0.3333, 0.1008], ["Si", 0.0, 0.6667, 0.1008], ["Si", 0.0, 0.1667, 0.1008], ["C", 0.1667, 0.6667, 0.1135], ["C", 0.3333, 0.0, 0.1135], ["C", 0.1667, 0.1667, 0.1135], ["C", 0.3333, 0.5, 0.1135], ["C", 0.5, 0.8333, 0.1135], ["C", 0.5, 0.3333, 0.1135], ["C", 0.6667, 0.6667, 0.1135], ["C", 0.8333, 0.0, 0.1135], ["C", 0.6667, 0.1667, 0.1135], ["C", 0.8333, 0.5, 0.1135], ["C", 0.0, 0.8333, 0.1135], ["C", 0.0, 0.3333, 0.1135], ["Si", 0.1667, 0.6667, 0.1513], ["Si", 0.3333, 0.0, 0.1513], ["Si", 0.1667, 0.1667, 0.1513], ["Si", 0.3333, 0.5, 0.1513], ["Si", 0.5, 0.8333, 0.1513], ["Si", 0.5, 0.3333, 0.1513], ["Si", 0.6667, 0.6667, 0.1513], ["Si", 0.8333, 0.0, 0.1513], ["Si", 0.6667, 0.1667, 0.1513], ["Si", 0.8333, 0.5, 0.1513], ["Si", 0.0, 0.8333, 0.1513], ["Si", 0.0, 0.3333, 0.1513], ["C", 1.0, 0.5, 0.1638], ["C", 0.1667, 0.8333, 0.1638], ["C", 0.0, 0.0, 0.1638], ["C", 0.1667, 0.3333, 0.1638], ["C", 0.3333, 0.6667, 0.1638], ["C", 0.3333, 0.1667, 0.1638], ["C", 0.5, 0.5, 0.1638], ["C", 0.6667, 0.8333, 0.1638], ["C", 0.5, 1.0, 0.1638], ["C", 0.6667, 0.3333, 0.1638], ["C", 0.8333, 0.6667, 0.1638], ["C", 0.8333, 0.1667, 0.1638], ["Si", 1.0, 0.5, 0.2017], ["Si", 0.1667, 0.8333, 0.2017], ["Si", 0.0, 0.0, 0.2017], ["Si", 0.1667, 0.3333, 0.2017], ["Si", 0.3333, 0.6667, 0.2017], ["Si", 0.3333, 0.1667, 0.2017], ["Si", 0.5, 0.5, 0.2017], ["Si", 0.6667, 0.8333, 0.2017], ["Si", 0.5, 1.0, 0.2017], ["Si", 0.6667, 0.3333, 0.2017], ["Si", 0.8333, 0.6667, 0.2017], ["Si", 0.8333, 0.1667, 0.2017], ["C", 0.1667, 0.6667, 0.2143], ["C", 0.3333, 0.0, 0.2143], ["C", 0.1667, 0.1667, 0.2143], ["C", 0.3333, 0.5, 0.2143], ["C", 0.5, 0.8333, 0.2143], ["C", 0.5, 0.3333, 0.2143], ["C", 0.6667, 0.6667, 0.2143], ["C", 0.8333, 0.0, 0.2143], ["C", 0.6667, 0.1667, 0.2143], ["C", 0.8333, 0.5, 0.2143], ["C", 0.0, 0.8333, 0.2143], ["C", 0.0, 0.3333, 0.2143], ["H", 0.1667, 0.6667, 0.2357], ["H", 0.3333, 0.0, 0.2357], ["H", 0.1667, 0.1667, 0.2357], ["H", 0.3333, 0.5, 0.2357], ["H", 0.5, 0.8333, 0.2357], ["H", 0.5, 0.3333, 0.2357], ["H", 0.6667, 0.6667, 0.2357], ["H", 0.8333, 0.0, 0.2357], ["H", 0.6667, 0.1667, 0.2357], ["H", 0.8333, 0.5, 0.2357], ["H", 0.0, 0.8333, 0.2357], ["H", 0.0, 0.3333, 0.2357], ["O", 0.7122, 0.2314, 0.6288], ["Sr", 0.9061, 0.8538, 0.8717], ["O", 0.5024, 0.0229, 0.5819], ["Sr", 0.0781, 0.3729, 0.6162], ["O", 0.7794, 0.0165, 0.7136], ["Sr", 0.8008, 0.4875, 0.6125], ["O", 0.4782, 0.7515, 0.9253], ["O", 0.2612, 0.7872, 0.663], ["O", 0.6604, 0.8368, 0.9692], ["O", 0.5808, 0.0556, 0.907], ["O", 0.5893, 0.9381, 0.6246], ["O", 0.5992, 0.4844, 0.6397], ["Sr", 0.7504, 0.4765, 0.7431], ["O", 0.7383, 0.459, 0.7939], ["O", 0.1564, 0.8451, 0.5805], ["O", 0.7638, 0.0226, 0.7774], ["Sr", 0.2421, 0.1518, 0.8829], ["Sr", 0.5372, 0.6846, 0.6116], ["O", 0.0899, 0.1514, 0.7166], ["O", 0.993, 0.7786, 0.6276], ["O", 0.4907, 0.9603, 0.9673], ["Sr", 0.4562, 0.2903, 0.7862], ["O", 0.472, 0.2267, 0.7414], ["O", 0.477, 0.1008, 0.8095], ["O", 0.4521, 0.6386, 0.8048], ["Sr", 0.3814, 0.3992, 0.7253], ["O", 0.7406, 0.9198, 0.8923], ["O", 0.2065, 0.9713, 0.6926], ["Ge", 0.9265, 0.9869, 0.7084], ["O", 0.6572, 0.3211, 0.966], ["O", 0.7283, 0.0592, 0.834], ["O", 0.0547, 0.1115, 0.8557], ["O", 0.8158, 0.16, 0.5833], ["Sr", 0.9592, 0.0602, 0.8118], ["Ge", 0.465, 0.485, 0.6613], ["Sr", 0.4059, 0.293, 0.6064], ["O", 0.3271, 0.1699, 0.9651], ["O", 0.4397, 0.8161, 0.8725], ["Sr", 0.9729, 0.7441, 0.6771], ["O", 0.9894, 0.2523, 0.6594], ["Ge", 0.6587, 0.0947, 0.6046], ["Sr", 0.9906, 0.7122, 0.9329], ["O", 0.8448, 0.6807, 0.5803], ["O", 0.4824, 0.5291, 0.968], ["O", 0.021, 0.2881, 0.9126], ["Sr", 0.6168, 0.2973, 0.6704], ["Sr", 0.9485, 0.5905, 0.8264], ["O", 0.2682, 0.945, 0.8652], ["Sr", 0.5927, 0.4584, 0.9378], ["Sr", 0.7966, 0.2779, 0.9335], ["Sr", 0.2055, 0.0216, 0.74], ["O", 0.3259, 0.4496, 0.638], ["O", 0.8125, 0.66, 0.9663], ["Sr", 0.7729, 0.2526, 0.8007], ["Sr", 0.6025, 0.0848, 0.7351], ["O", 0.8349, 0.3056, 0.7443], ["O", 0.7746, 0.3443, 0.858], ["Ge", 0.9955, 0.8313, 0.5954], ["O", 0.3511, 0.0778, 0.642], ["O", 0.2062, 0.7248, 0.8041], ["O", 0.1659, 0.8384, 0.9668], ["O", 0.5117, 0.5041, 0.5808], ["Sr", 0.5419, 0.1089, 0.8572], ["O", 0.8409, 0.1506, 0.9672], ["O", 0.9183, 0.8457, 0.728], ["O", 0.6365, 0.3215, 0.5814], ["O", 0.5102, 0.0347, 0.6862], ["O", 0.9338, 0.8184, 0.8213], ["Sr", 0.1596, 0.1619, 0.6663], ["O", 0.5707, 0.5497, 0.7569], ["Sr", 0.3707, 0.7228, 0.7006], ["Sr", 0.1888, 0.5104, 0.9333], ["O", 0.5191, 0.317, 0.8846], ["Sr", 0.2351, 0.5321, 0.8303], ["Ge", 0.57, 0.8893, 0.8998], ["O", 0.7939, 0.4957, 0.9083], ["Sr", 0.0032, 0.231, 0.758], ["O", 0.9951, 0.4984, 0.5842], ["Ge", 0.2541, 0.7828, 0.8782], ["Sr", 0.8902, 0.1863, 0.8716], ["Sr", 0.0151, 0.1085, 0.9417], ["Ge", 0.3375, 0.9745, 0.671], ["O", 0.9197, 0.9439, 0.6743], ["O", 0.4543, 0.8254, 0.7455], ["O", 0.0102, 0.991, 0.5821], ["Sr", 0.3387, 0.0013, 0.9348], ["O", 0.7411, 0.591, 0.8576], ["Sr", 0.9832, 0.374, 0.7006], ["O", 0.6857, 0.8439, 0.5807], ["O", 0.5165, 0.6331, 0.6822], ["O", 0.189, 0.3102, 0.5822], ["Sr", 0.7525, 0.0392, 0.6629], ["Ge", 0.4778, 0.7798, 0.9603], ["Sr", 0.6749, 0.8069, 0.7481], ["O", 0.2106, 0.4945, 0.7253], ["O", 0.8374, 0.4875, 0.6913], ["Sr", 0.3151, 0.8416, 0.6151], ["O", 0.1661, 0.3354, 0.9667], ["O", 0.1319, 0.6271, 0.8615], ["Sr", 0.2706, 0.6162, 0.7686], ["O", 0.3364, 0.6743, 0.5837], ["O", 0.0418, 0.3558, 0.8019], ["O", 0.1835, 0.1236, 0.7818], ["O", 0.0842, 0.9664, 0.9128], ["Ge", 0.7066, 0.4393, 0.8768], ["Sr", 0.5258, 0.8969, 0.804], ["Sr", 0.678, 0.6352, 0.8108], ["O", 0.4104, 0.3309, 0.6814], ["O", 0.0035, 0.5031, 0.9642], ["O", 0.22, 0.7553, 0.9124], ["Sr", 0.2058, 0.9433, 0.8148]]}, "definitions": "The barrier for holes is the channel's valence edge less the insulator's, and that for electrons is the insulator's conduction edge less the channel's. By our own rule, the glass's valence edge passes over one filled level for every 20 anions, which in oxides usually puts it 0.2 to 0.7 eV under the highest, and with nitrogen can put it further. Its conduction edge passes over up to as many empty levels that are spread over fewer than ten atoms.", "run_times": ["r²SCAN and HSE06 on the channel's crystal (8 atoms): 8 s on 16 vCPUs (Intel Xeon).", "melt, quench and vibrations of the glass with PET-MAD, 6 runs (99 atoms): 1,596 to 2,831 s each on 4 vCPUs (AMD EPYC, Intel Xeon).", "r²SCAN relaxation of the glass in the DFT code, 6 runs (99 atoms): 202 to 524 s each on 16 vCPUs (AMD EPYC, Intel Xeon).", "levels of the glass in the DFT code, once with HSE06 and twice with dielectric-dependent PBE0, 6 runs (99 atoms): 250 to 460 s each on 16 vCPUs (AMD EPYC, Intel Xeon).", "melt and quench of the insulator on the channel with PET-MAD, 10 runs (279 atoms): 861 to 2,237 s each on 16 vCPUs (AMD EPYC, Intel Xeon).", "r²SCAN relaxation of the stack in the DFT code, 10 runs (375 atoms): 296 to 822 s each on 16 vCPUs (AMD EPYC, Intel Xeon)."]}